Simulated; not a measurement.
{"formula": "C12H12N2S2", "space_group": "P2_1/c", "property": "refractive index and optical absorption", "method": {"name": "r²SCAN+rVV10 by independent particles, moved to HSE06's gap, without excitons, local fields, phonons or spin–orbit coupling", "program": "dft", "known_error": "In our tests on three crystals of molecules or rare-gas atoms the refractive index was 6 to 9% too high, partly because their relaxed cells are denser than the measured ones."}, "notes": ["Local fields, which are strong in a molecule or a molecular ion, would lower the index most along its bonds, and can halve the birefringence.", "The onsets rest on HSE06's gap, which is too narrow in such crystals, and leave out excitons, which lower a real edge and so take back much of that error, or reverse it. In our two tests, that gap lay 0.3 and 0.4 eV above the measured edge of absorption.", "Coordinates of k are in the reciprocal axes of the conventional cell.", "The remaining notes are on the crystal's structure and ground state.", "In a crystal of molecules, the gap in r²SCAN+rVV10 was typically 35 to 45% narrower than by G₀W₀ in our tests."], "values": {"refractive_index_at_long_wavelengths": 1.91, "electronic_permittivity": 3.63, "refractive_index_at_589_nm": 1.98, "refractive_index_at_589_nm_by_polarisation": {"at 33° from c": 1.76, "along b": 1.91, "at 10° from a": 2.24}, "birefringence_at_long_wavelengths": 0.397, "birefringence_at_589_nm": 0.479, "abbe_number": 15, "onset_of_direct_absorption_at_1_per_μm_eV": 3.86, "onset_above_band_gap_eV": 0.19, "onset_of_direct_absorption_at_10_per_μm_eV": 3.89, "direct_absorption_at_589_nm_per_μm": 0, "efficiency_of_an_ideal_solar_cell_0.5_μm_thick_by_direct_absorption_percent": 0.1}, "structure": {"cell": {"a": 8.49, "b": 5.282, "c": 13.275, "beta": 112.74}, "sites": [["C", "4e", 0.0215, 0.0965, 0.4667], ["C", "4e", 0.0572, 0.5549, 0.643], ["C", "4e", 0.1001, 0.0381, 0.8477], ["C", "4e", 0.1814, 0.0936, 0.4612], ["C", "4e", 0.2227, 0.2212, 0.9003], ["C", "4e", 0.4364, 0.5307, 0.3173], ["H", "4e", 0.123, 0.6122, 0.2996], ["H", "4e", 0.1555, 0.0835, 0.1852], ["H", "4e", 0.2709, 0.5536, 1.0037], ["H", "4e", 0.3423, 0.5256, 0.2334], ["H", "4e", 0.4231, 0.7041, 0.358], ["H", "4e", 0.4355, 0.0228, 0.183], ["N", "4e", 0.0993, 0.7315, 0.5864], ["S", "4e", 0.4237, 0.2426, 0.8942]], "relaxed_in": "r²SCAN+rVV10", "starting_structure": "a measured one from the Crystallography Open Database"}, "ground_state": {"method": "r²SCAN+rVV10", "program": "dft", "energy_above_hull_meV_per_atom": 188, "magnetic_order": "none"}, "notes_on_the_results": {"notes": ["Every transition is moved up by 0.78 eV, which makes the least direct gap 3.86 eV, as in HSE06. The band gap in HSE06 is 3.68 eV, and without phonons nothing is absorbed between the two.", "The transition across r²SCAN+rVV10's least direct gap, at the zone-boundary point k = (0.5, 0, 0), is weak: its Kane energy 2|p|²/m is 0.80 eV, as a mean over polarisations. Several states lie at each end, and the Kane energy is summed over those at one end. The first transition at that point whose mean Kane energy is 1 eV or more lies 0.46 eV higher. But absorption is strong just above that gap, so the transition across the least direct gap doesn't describe the edge.", "The polarisations' onsets lie close together: their spread, from where one reaches 1 per μm to where all do, is 0.06 eV.", "Up to 11 eV, the mean ε₂, smoothed by 0.1 eV, has peaks of 8.4 at 4.7 eV, 1.9 at 5.7 eV, 2.2 at 6.1 eV and 1.6 at 7.6 eV."]}, "run_times": {"this_property": ["HSE06 single point with band energies (56 atoms, 18 k-points, bands at 7 k-points): 34 s on 16 vCPUs (Intel Xeon).", "r²SCAN+rVV10 single point with independent-particle optics (56 atoms, 36 k-points, 18-point k-mesh for the optics, 216 bands, k·p interpolation between the k-points): 35 s on 16 vCPUs (Intel Xeon).", "r²SCAN+rVV10 single point with independent-particle optics (56 atoms, 36 k-points, 1 k-point for the optics, 78 empty bands): 17 s on 16 vCPUs (Intel Xeon).", "Together these used 23 vCPU-minutes."]}}